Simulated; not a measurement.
{"formula": "ZnGa2S4", "space_group": "P-42m", "property": "point defect", "of": {"defect": "Mg on Ga's site"}, "method": {"name": "HSE06 supercell at one k-point, with the atoms held where r²SCAN left them after a search in PBEsol, and corrected for its size", "program": "VASP 6.6.1, with our DFT code for the band gap and the permittivities, and pydefect 0.10.1 for the correction", "known_error": "Only two deep acceptors' levels were checked, which were 0.06 and 0.13 eV deeper than measured; it binds localised holes less deeply than our study in r²SCAN, by up to 2 eV in the widest gaps."}, "notes": ["Charges from +1 to −1 were calculated, in a supercell of 56 atoms whose images lie 10.8 Å apart. There, at one mean-value k-point, away from Γ, VASP relaxed nine defect structures with PBEsol, and then, with r²SCAN, the best at each charge that the defect held. A relaxation stops, often at its first step in the second functional, once it is predicted to gain under 4 meV more in the first or 8 meV in the second, and that gain is counted. One that runs out of steps may have up to 50 meV left. The size correction (after Kumagai and Oba) uses a static permittivity of 8.5 to 9.1 by axis.", "Only the nearest neighbours are listed, so longer bonds may be left out.", "The remaining notes are on the crystal's structure and ground state.", "A real form can lie above another if it is made at high pressure or temperature. DFT can also misrank two forms, as r²SCAN puts rutile above anatase, and hcp Co above bcc.", "The gap in r²SCAN is typically 20 to 30% too narrow, by our tests."], "caution": "Some of these results are doubtful; see the notes after them.", "structure": {"cell": {"a": 5.191, "c": 5.387}, "sites": [["Zn", "1a", 0, 0, 0], ["Ga", "2f", 0.5, 0, 0.5], ["S", "4n", 0.2621, 0.2621, 0.2453]], "relaxed_in": "r²SCAN", "starting_structure": "a calculated one from the Materials Project"}, "values": {"host_band_gap_eV": 3.17, "stable_charges": [0, -1], "further_charges_may_be_stable": true, "transition_levels": [{"charges": "0/-1", "above_valence_band_eV": null, "below_conduction_band_eV": null}]}, "ground_state": {"method": "r²SCAN", "program": "our DFT code", "energy_above_hull_meV_per_atom": 9, "magnetic_order": "none"}, "notes_on_the_results": {"notes": ["VASP then ran HSE06 on two of the defect's structures and on the perfect cell, with the atoms held. Those are the states that were stable in r²SCAN or might become so, and the hybrid hasn't tested any other charge. The valence-band top is the perfect cell's highest level, moved by r²SCAN's step from its k-point to the true top, and the gap of 3.2 eV is HSE06's by our DFT code.", "As the Fermi level rises through the gap, the defect's charge goes from 0 to −1. (0/−1) isn't settled: at a charge of 0, the study in r²SCAN, with self-interaction taken out, traps its hole, and the hybrid binds it less than that study does, and by under 0.6 eV if at all, on a structure from that study. It isn't known whether the defect can turn positive.", "Counting from the valence-band top, the study from r²SCAN's energies, in the same gap, has (0/−1) at 0.67 eV. That study's energy at a charge of 0 isn't plain r²SCAN's, whose self-interaction tends to spread a carrier. The trapped hole's energy is taken from its orbital, as calculated in the same structure without that carrier.", "At a charge of −1, it has 4 S at 2.41 Å, where Ga had 4 S at 2.29 Å.", "With self-interaction taken out, the study in r²SCAN traps a hole 0.67 eV from the valence-band top, at a charge of 0. Methods can differ by half an eV or more on such a carrier, even on one structure.", "These further numbers aren't settled. A state at a charge of 0 isn't counted, since a carrier is bound less than in r²SCAN with its self-interaction taken out. If it is counted, then by HSE06's own states, at 0 and −1, (0/−1) lies 0.37 eV above the valence-band top.", "No starting structure put a second hole into the first one's distortion, so a state with two may lie lower than any here, which would deepen its level or add one.", "HSE06 often makes so wide a gap too narrow, by a few tenths of an eV or, in the widest, by over 2 eV, so levels may lie further from one edge or both than is given, and one just inside the true gap may be missed.", "The remaining notes are on the crystal's structure and ground state.", "The crystal lies 9 meV per atom above another structure of this formula, one from the Materials Project in space group I-4."]}, "run_times": {"this_property": ["Our DFT code, r²SCAN single point (7 atoms, 54 k-points): 8 s on 4 vCPUs (Intel Xeon).", "Our DFT code, HSE06 single point with band energies, 2 runs (7 atoms, 54 k-points): 19 s (bands at 1 k-point) and 43 s (bands at 4 k-points) on 16 vCPUs (Intel Xeon).", "Our DFT code, r²SCAN single point with band energies (7 atoms, 128 k-points, bands at 4 k-points): 9 s on 4 vCPUs (Intel Xeon).", "Our DFT code, r²SCAN DFPT Γ-point phonons, permittivity and Born charges with their ground state (7 atoms, 96 k-points, further k-points of its own for the field's response): 44 s on 4 vCPUs (AMD EPYC 9R45).", "pydefect, finite-size charge corrections, 13 runs: 2 to 4 s each on 4 vCPUs, summing to 33 s.", "Its runs, timed or not, include those on the perfect crystal, and the semilocal search for the defect's structures."]}}